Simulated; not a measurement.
{"formula": "ScW2Mo3", "space_group": "P4/mmm", "property": "plasma frequency and Fermi velocity", "method": {"name": "r²SCAN", "program": "The DFT code and BoltzTraP2 26.3.1", "known_error": "In our tests on 28 metals, its plasma frequencies missed the measured ones by 13% in the median and were mostly too high, most of all in the magnets Fe and FeSn, at 1.7 and 2.6 times the measured."}, "notes": ["BoltzTraP2 interpolated the bands from 507 irreducible k-points. The sums over the Fermi surface are at 300 K, without spin–orbit coupling. The plasma frequency is Drude's, unscreened. All electrons are taken to have one mean free path λ, which isn't calculated. Correlations that make electrons heavier are left out."], "values": {"plasma_frequency_eV": 5.17, "rms_fermi_velocity_1e5_m_per_s": 4.8, "resistivity_times_mean_free_path_1e-16_ohm_m2": 9.59, "lowest_plasma_frequency_eV": 3.65, "highest_plasma_frequency_eV": 5.79, "resistivity_times_mean_free_path_along_best_axis_1e-16_ohm_m2": 7.78, "resistivity_times_mean_free_path_along_worst_axis_1e-16_ohm_m2": 17.9}, "structure": {"cell": {"a": 3.172, "c": 9.848}, "sites": [["Sc", "1a", 0, 0, 0], ["W", "2g", 0, 0, 0.3375], ["Mo", "1d", 0.5, 0.5, 0.5], ["Mo", "2h", 0.5, 0.5, 0.1871]], "relaxed_in": "r²SCAN", "starting_structure": "a calculated one from the Alexandria database"}, "ground_state": {"method": "r²SCAN", "program": "dft", "energy_above_hull_meV_per_atom": 81, "magnetic_order": "none"}, "notes_on_the_results": {"notes": ["The plasma frequency is 5.79 eV in the ab plane and 3.65 along c, with a root mean square of 5.17. On their own k-mesh, these sums have 0.74 states per eV and atom at the Fermi level.", "The resistivity times λ is 7.78 × 10⁻¹⁶ Ω m² in the ab plane and 17.9 along c, with a harmonic mean of 9.59."]}, "run_times": {"this_property": ["r²SCAN single point with band energies, 4 runs (6 atoms, 432 k-points): from 11 s (bands at 84 k-points) to 22 s (bands at 320 k-points) on 4 vCPUs, summing to 69 s.", "r²SCAN single point with band energies (6 atoms, 432 k-points, bands at 507 k-points): 9 s on 16 vCPUs (AMD EPYC).", "BoltzTraP2, band interpolation and Boltzmann transport, 3 runs (6 atoms, 5 bands): from 7 s (84 irreducible k-points) to 9 s (507 irreducible k-points) on 4 vCPUs (AMD EPYC), summing to 23 s.", "Together these used 8.5 vCPU-minutes."]}}